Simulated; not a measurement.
{"material": "amorphous SiO₂/largely crystalline HfO₂ with an oxide layer of Pa, at 3.6×10¹⁴ cations/cm²", "family": "thinner and thicker dipole layers between amorphous silica and largely crystalline hafnia", "design": {"dopant": "Pa", "codopant": null, "share": 50, "cations": 4}, "added_cations_1e14_per_cm2": {"Pa": 3.63}, "method": "Learned potentials made this structure. NEP89 quenched the two films, and PET-MAD relaxed them, and then, with every mass set to 25 u, melted the middle of the stack at 5000 K, held it at 3200 K for 4.5 ps, cooled it to 1400 K in 9 ps and then to 100 K, and relaxed it. r²SCAN at 500 eV (PAW, Γ point, dipole correction) then relaxed it for up to 12 steps, towards 0.12 eV/Å. Atoms tagged 0 stayed where the potentials put them, and those tagged 2 moved as one body. The undoped stacks' and crystalline oxides' values were calculated beforehand in the DFT code, with the same PAW files. A threshold shift is the vacuum step of a blank, which is the same stack with a layer of HfO₂, less this stack's. The blank's layer has as many cations as this one. What HSE06 adds to the blank is taken from a blank with eight. No cell was tested for whether bonds still join the silica to the hafnia.", "check_against_measurements": "At this dose the method failed its check. With La, Al and Y, mean shifts from the blank were 0.165 V off, where predicting no shift gives 0.166, though the three came out in the measured order. From the stack with no layer, which wasn't the check's zero, they were 0.05 V off. The measured values were interpolated or scaled from other doses, and the other elements and quantities are unchecked at this one. No measured shift was compared for Pa.", "limits": "There is no silicon channel, gate metal or fixed charge, and the layer was put at the interface by hand. The potentials have no explicit long-range electrostatics. PET-MAD's energies favour large dipoles more than r²SCAN's do, so it probably exaggerates differences between layers. The slab's free faces can set its gap. The melt's height is fixed by an assumed volume for each oxide, which the added thickness mostly repeats.", "note": "This is one small glass. Its step scatters from glass to glass by 0.6 to 1.2 V, depending on the layer, so only the mean of many is a prediction. A state's shares are as the DFT code divides it among the atoms, and another division would give other shares.", "zero_of_the_shifts": "The blank only adds HfO₂ to HfO₂, which should shift nothing, yet its vacuum step lies 0.21 ± 0.05 V from that of the stack with no layer, for an unknown cause. So the zero of these shifts is unsure by about that much, and those from the blank were mostly more negative than the measured ones.", "threshold_shift_of_all_cells_V": {"mean": -0.233, "standard_error": 0.067, "cells": 126, "mean_from_the_stack_with_no_layer": -0.027}, "r2SCAN": {"vacuum_step_hafnia_less_silica_eV": -1.527, "slab_gap_eV": 3.22, "highest_filled_state_shares": {"O": 0.86, "Si": 0.01, "Hf": 0.02, "Pa": 0.11}, "lowest_empty_state_shares": {"O": 0.15, "Si": 0.0, "Hf": 0.03, "Pa": 0.82}, "threshold_shift_V": -0.175, "largest_force_left_eV_per_angstrom": 0.077, "dopants": {"Pa": {"effective_coordination_number": 5.35, "oxygen_bond_angstrom": 2.161, "share_of_its_oxygens_on_Si": 0.1, "share_of_its_oxygens_on_Hf": 0.95}}, "Si_O_Si_bridges": 45, "oxygens_on_one_Si": 6, "O_O_bonds": 0}, "structure_from_the_learned_potentials": {"cell_angstrom": [10.5, 10.5, 28.0], "elements": "O Si Si O O Si Si O O Si O O Si O O O O O Si O O O O O O O O O Si O O Si O O O Si Si O O O Si O O O Si O O Si O O Si Si Si O Si O O O O Si O O Si Si Si O Si Si O O O O O O Hf O Hf Hf O O O O Hf Hf O Hf O O O O O O Hf Hf O O Hf Hf O O Hf O O Hf Hf O O O O Hf Hf O O Hf O O Hf O O O O O Hf O O Hf O Hf O Hf O O O O Hf O O O Hf O O O O Hf O O Pa Pa O O Pa O O O Pa O O O", "tags": "01110100000101101000111101010101000000001111011110100011100101011101100111221122212122111222121122112212222111121121112212121211122222121122112111111111111111", "positions_angstrom": [[0.079, 10.281, 7.592], [8.175, 0.614, 14.115], [8.117, 5.189, 10.416], [1.272, 3.626, 9.756], [1.404, 2.57, 7.388], [6.467, 3.059, 9.04], [5.028, 10.358, 6.956], [2.867, 2.865, 5.278], [10.083, 4.404, 7.612], [9.795, 4.608, 6.0], [2.537, 8.238, 8.361], [7.075, 1.918, 10.113], [1.362, 2.436, 5.767], [9.038, 8.523, 11.473], [5.015, 0.216, 10.98], [9.0, 10.304, 5.433], [8.257, 6.679, 9.788], [5.268, 10.115, 8.536], [1.043, 3.939, 8.188], [8.203, 4.44, 5.649], [8.718, 9.09, 8.908], [8.038, 5.222, 12.012], [0.129, 2.482, 11.84], [0.711, 8.965, 10.038], [4.459, 1.349, 6.653], [0.294, 10.334, 12.196], [0.972, 0.906, 5.376], [5.523, 6.148, 11.821], [0.024, 10.211, 5.955], [1.963, 10.239, 14.864], [4.045, 9.175, 6.424], [5.579, 1.751, 10.868], [6.815, 3.069, 7.432], [0.403, 8.743, 5.434], [2.076, 5.134, 7.793], [9.358, 0.05, 8.644], [3.682, 5.298, 8.015], [0.218, 3.483, 5.24], [10.279, 6.094, 5.551], [7.656, 1.917, 5.314], [4.324, 6.564, 10.854], [9.432, 4.278, 10.201], [4.212, 7.406, 15.249], [0.757, 5.007, 12.057], [0.621, 7.326, 6.174], [4.072, 5.579, 9.573], [5.417, 2.345, 12.36], [5.274, 9.425, 10.028], [6.691, 8.79, 10.429], [2.228, 7.192, 5.963], [0.106, 8.877, 11.55], [4.264, 2.882, 6.124], [7.805, 0.562, 6.178], [8.265, 0.832, 7.723], [9.857, 1.075, 11.651], [4.944, 2.683, 9.633], [6.918, 4.517, 9.572], [6.435, 10.212, 6.174], [4.238, 3.925, 7.382], [1.496, 6.374, 11.548], [4.31, 6.599, 7.262], [1.186, 6.498, 9.972], [3.308, 7.849, 6.972], [0.25, 3.832, 10.993], [1.136, 7.802, 8.999], [9.663, 0.822, 10.036], [7.058, 3.302, 5.862], [8.152, 8.24, 10.144], [3.047, 6.367, 11.853], [5.545, 3.432, 5.245], [0.199, 7.421, 7.758], [6.752, 3.44, 17.989], [9.62, 3.852, 19.166], [1.57, 7.112, 18.45], [4.145, 3.798, 21.234], [0.264, 3.801, 22.709], [0.333, 9.258, 15.423], [5.162, 2.221, 14.338], [5.561, 5.553, 20.751], [3.031, 5.548, 20.946], [2.705, 0.297, 22.757], [9.703, 7.691, 14.583], [6.809, 2.047, 22.335], [0.308, 5.504, 18.641], [8.282, 5.548, 20.947], [6.81, 9.046, 22.335], [7.121, 9.896, 13.893], [4.445, 2.069, 16.922], [6.867, 7.369, 18.882], [7.954, 7.296, 22.758], [5.514, 3.801, 22.706], [5.558, 2.051, 20.749], [3.089, 0.36, 16.316], [1.56, 9.046, 22.336], [6.053, 4.07, 14.71], [1.811, 1.768, 17.148], [1.56, 5.547, 22.337], [4.147, 7.298, 21.236], [9.496, 0.13, 14.875], [7.305, 1.788, 14.892], [1.56, 2.047, 22.335], [0.264, 0.301, 22.708], [6.832, 8.698, 16.727], [9.397, 3.798, 21.235], [9.396, 7.3, 21.235], [0.263, 7.302, 22.711], [0.309, 2.052, 20.751], [3.765, 5.43, 17.036], [10.158, 0.338, 19.022], [8.218, 7.361, 17.406], [2.845, 3.564, 16.611], [3.032, 9.047, 20.947], [9.662, 5.785, 16.931], [6.634, 5.468, 13.337], [7.955, 0.297, 22.757], [4.295, 0.257, 19.153], [5.514, 1.856, 18.63], [4.417, 3.774, 19.13], [2.705, 7.295, 22.759], [3.031, 2.05, 20.946], [9.549, 7.304, 19.12], [8.282, 9.048, 20.946], [5.71, 9.188, 18.542], [2.706, 3.797, 22.76], [3.372, 2.849, 14.799], [9.396, 0.299, 21.233], [4.281, 9.238, 17.005], [0.213, 2.229, 18.416], [6.777, 0.358, 18.47], [4.145, 0.299, 21.234], [5.513, 0.302, 22.707], [0.311, 5.552, 20.752], [8.282, 2.049, 20.945], [5.513, 7.301, 22.71], [3.063, 7.489, 17.017], [0.31, 9.051, 20.751], [4.684, 0.292, 14.859], [4.308, 7.325, 18.889], [6.81, 5.547, 22.336], [5.56, 9.051, 20.752], [1.518, 3.994, 18.22], [7.004, 5.766, 16.82], [7.956, 3.797, 22.759], [0.392, 8.941, 18.654], [9.472, 2.544, 16.882], [0.853, 7.652, 12.346], [5.526, 5.473, 18.424], [5.654, 8.746, 14.837], [6.87, 7.105, 14.268], [1.76, 9.451, 17.273], [0.12, 5.924, 14.79], [8.749, 4.692, 14.529], [1.506, 7.364, 15.653], [8.547, 1.127, 12.585], [7.93, 3.712, 16.187], [1.337, 4.514, 15.468], [4.312, 8.146, 10.358], [9.678, 8.814, 17.079]]}, "structure_after_r2SCAN": {"cell_angstrom": [10.5, 10.5, 28.0], "elements": "O Si Si O O Si Si O O Si O O Si O O O O O Si O O O O O O O O O Si O O Si O O O Si Si O O O Si O O O Si O O Si O O Si Si Si O Si O O O O Si O O Si Si Si O Si Si O O O O O O Hf O Hf Hf O O O O Hf Hf O Hf O O O O O O Hf Hf O O Hf Hf O O Hf O O Hf Hf O O O O Hf Hf O O Hf O O Hf O O O O O Hf O O Hf O Hf O Hf O O O O Hf O O O Hf O O O O Hf O O Pa Pa O O Pa O O O Pa O O O", "tags": "01110100000101101000111101010101000000001111011110100011100101011101100111221122212122111222121122112212222111121121112212121211122222121122112111111111111111", "positions_angstrom": [[0.079, 10.281, 7.592], [7.955, 0.975, 14.002], [8.07, 5.214, 10.344], [1.229, 3.641, 9.758], [1.404, 2.57, 7.388], [6.422, 3.046, 9.026], [5.028, 10.358, 6.956], [2.867, 2.865, 5.278], [10.083, 4.404, 7.612], [9.795, 4.608, 6.0], [2.537, 8.238, 8.361], [7.019, 1.905, 10.093], [1.362, 2.436, 5.767], [8.997, 8.372, 11.375], [5.006, 0.207, 10.981], [9.0, 10.304, 5.433], [8.213, 6.64, 9.568], [5.268, 10.115, 8.536], [1.043, 3.939, 8.188], [8.203, 4.44, 5.649], [8.721, 9.087, 8.866], [8.02, 5.48, 11.912], [0.165, 2.442, 11.824], [0.712, 8.979, 10.062], [4.459, 1.349, 6.653], [0.079, 10.274, 12.255], [0.972, 0.906, 5.376], [5.501, 6.188, 11.735], [0.024, 10.211, 5.955], [1.719, 10.69, 14.672], [4.045, 9.175, 6.424], [5.513, 1.76, 10.83], [6.815, 3.069, 7.432], [0.403, 8.743, 5.434], [2.076, 5.134, 7.793], [9.358, 0.05, 8.644], [3.682, 5.298, 8.015], [0.218, 3.483, 5.24], [10.279, 6.094, 5.551], [7.656, 1.917, 5.314], [4.279, 6.586, 10.816], [9.338, 4.201, 10.234], [3.889, 7.813, 15.004], [0.693, 5.012, 12.022], [0.621, 7.326, 6.174], [4.043, 5.574, 9.566], [5.291, 2.44, 12.273], [5.261, 9.425, 10.015], [6.672, 8.75, 10.366], [2.228, 7.192, 5.963], [0.019, 8.833, 11.533], [4.264, 2.882, 6.124], [7.805, 0.562, 6.178], [8.265, 0.832, 7.723], [9.784, 1.098, 11.641], [4.888, 2.648, 9.563], [6.84, 4.502, 9.584], [6.435, 10.212, 6.174], [4.238, 3.925, 7.382], [1.463, 6.347, 11.5], [4.31, 6.599, 7.262], [1.147, 6.504, 9.94], [3.308, 7.849, 6.972], [0.197, 3.81, 10.988], [1.128, 7.827, 8.994], [9.654, 0.816, 10.033], [7.058, 3.302, 5.862], [8.117, 8.175, 10.03], [3.007, 6.368, 11.817], [5.545, 3.432, 5.245], [0.199, 7.421, 7.758], [6.47, 3.832, 17.808], [9.3, 4.251, 18.88], [1.261, 7.508, 18.193], [3.804, 4.204, 20.969], [-0.078, 4.207, 22.444], [0.109, 9.648, 15.173], [4.919, 2.595, 14.228], [5.22, 5.959, 20.487], [2.69, 5.954, 20.681], [2.364, 0.703, 22.492], [9.517, 8.107, 14.252], [6.468, 2.453, 22.07], [0.019, 5.906, 18.386], [7.941, 5.954, 20.682], [6.469, 9.453, 22.07], [6.88, 10.283, 13.794], [4.224, 2.482, 16.622], [6.559, 7.731, 18.656], [7.613, 7.702, 22.494], [5.173, 4.207, 22.442], [5.217, 2.457, 20.484], [2.836, 0.747, 16.147], [1.219, 9.452, 22.071], [5.894, 4.413, 14.613], [1.605, 2.194, 16.96], [1.219, 5.953, 22.072], [3.805, 7.704, 20.971], [9.275, 0.545, 14.786], [7.128, 2.184, 14.753], [1.218, 2.453, 22.07], [-0.077, 0.707, 22.443], [6.547, 9.069, 16.528], [9.056, 4.204, 20.97], [9.055, 7.706, 20.97], [-0.078, 7.708, 22.446], [-0.032, 2.458, 20.486], [3.519, 5.845, 16.826], [9.877, 0.738, 18.746], [7.935, 7.734, 17.17], [2.576, 3.988, 16.373], [2.691, 9.453, 20.682], [9.404, 6.182, 16.668], [6.646, 5.776, 13.303], [7.614, 0.703, 22.492], [3.957, 0.674, 18.861], [5.212, 2.259, 18.386], [4.106, 4.164, 18.861], [2.363, 7.701, 22.494], [2.69, 2.456, 20.681], [9.227, 7.698, 18.866], [7.94, 9.455, 20.682], [5.419, 9.569, 18.316], [2.365, 4.203, 22.495], [3.154, 3.36, 14.542], [9.054, 0.705, 20.969], [4.025, 9.596, 16.765], [-0.02, 2.634, 18.2], [6.463, 0.748, 18.244], [3.804, 0.705, 20.969], [5.172, 0.708, 22.442], [-0.03, 5.958, 20.487], [7.941, 2.455, 20.68], [5.172, 7.707, 22.445], [2.783, 7.882, 16.776], [-0.031, 9.457, 20.486], [4.409, 0.684, 14.7], [4.005, 7.725, 18.66], [6.469, 5.953, 22.071], [5.219, 9.457, 20.487], [1.251, 4.41, 18.023], [6.762, 6.095, 16.672], [7.615, 4.203, 22.494], [0.083, 9.338, 18.387], [9.313, 2.9, 16.619], [0.808, 7.616, 12.323], [5.238, 5.88, 18.209], [5.373, 9.138, 14.658], [6.614, 7.514, 14.099], [1.494, 9.847, 17.057], [-0.109, 6.333, 14.539], [8.454, 5.147, 14.418], [1.222, 7.759, 15.438], [8.422, 1.341, 12.46], [7.728, 4.059, 16.08], [1.081, 4.93, 15.3], [4.266, 8.173, 10.353], [9.413, 9.146, 16.799]]}, "run_times": ["melt and quench of 2 cells with the learned potential PET-MAD, 64 runs (158 atoms): 2,570 to 5,644 s each on 4 vCPUs (AMD EPYC, Intel Xeon).", "r²SCAN relaxation, 128 runs (158 atoms): 248 to 4,506 s each on 16 vCPUs (AMD EPYC, Intel Xeon).", "HSE06 single point, 4 runs (158 atoms): 393 to 903 s each on 16 vCPUs (AMD EPYC, Intel Xeon)."]}